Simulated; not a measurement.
{"series": "Knocking Hf, kicked with all its shared ligands, off fluorinated monoclinic HfO₂(-111), with 18.3 F per nm², along the normal, after a modification (O replaced by 2 F)", "what_changes": "the coverage, and with it the site", "about": "These values are gathered from the members' own records, and the series may have further members that aren't given here. A pair of members is compared in the methods that have both. The methods disagree on it if two put it in opposite orders, each by more than any stated margin, and it's otherwise too close to tell if one is within that margin. Signs are counted likewise. A percentage is null where the mean size is within the margin. Agreement between methods doesn't show that they're right.", "quantities": [{"quantity": "the least kick that takes it off, in eV", "methods_and_checks": ["Molecular dynamics in r²SCAN in VASP, on few k-points, with each threshold found to within 3%. Where surfaces are compared, each has one site, chosen for its few bonds to the host, and beside a foreign atom if any is. It needn't be the easiest site. A group's atoms all get the same velocity, and the threshold for a recoil of just one of them could be quite different. A sample was searched again in other functionals. Three thresholds in r²SCAN were checked against electron-beam damage. A threshold's largest part is the energy to free an atom, which was checked by 24 elements' cohesive energies, without zero-point or spin–orbit terms. In r²SCAN those are a mean of 0.36 eV (6%) off, and the differences between elements 0.51 eV (25%), of which 94% have the right sign. The three thresholds meet the marks that were set beforehand, and those differences miss theirs, of 20%. Neither check has a surface of this sort, so it's unchecked."], "members": [{"member": "none: HfF₅ from atom 111, with 10 bonds to Hf and O", "note": "HfF₄ leaves. Its own record lists doubts.", "r²SCAN": 11.2}, {"member": "3 in the cell, or 2.3 per nm²: HfF₄ from atom 100, with 5 bonds to F and Hf", "note": "HfF₄ leaves. After a weaker kick it comes back while moving fast sideways, and might then bounce off. Its own record lists doubts.", "r²SCAN": 10.1}]}, {"quantity": "the frozen removal energy, in eV", "methods_and_checks": ["In VASP, on few k-points. The energy to take the kicked atoms far away with every atom frozen, theirs and the slab's, as single points on the r²SCAN structure. The slab and the free atoms are each neutral, and each the lowest that a few starting spins led to. The other methods start from r²SCAN's electronic states, and only rVV10 has long-range dispersion. Nothing relaxes, so it's more than a desorption energy. It can't be measured."], "members": [{"member": "none: HfF₅ from atom 111, with 10 bonds to Hf and O", "note": "Its own record lists doubts.", "r²SCAN": 19.29, "r²SCAN+rVV10": 20.03, "PBEsol": 18.27, "RPBE": 14.98, "HSE06": 18.88}, {"member": "3 in the cell, or 2.3 per nm²: HfF₄ from atom 100, with 5 bonds to F and Hf", "note": "Its own record lists doubts.", "r²SCAN": 10.63, "r²SCAN+rVV10": 10.98, "PBEsol": 10.01, "RPBE": 8.53, "HSE06": 10.35}], "agreement": {"margin": 0.1, "all methods": {"on_each_member's_sign": {"agree": 2, "disagree": 0}, "on_each_pair's_order": {"agree": 1, "disagree": 0}}, "r²SCAN+rVV10 against r²SCAN": {"on_each_member's_sign": {"agree": 2, "disagree": 0}, "on_each_pair's_order": {"agree": 1, "disagree": 0}, "mean_difference": 0.545, "mean_absolute_difference_as_percent_of_the_mean_size": 3.6, "mean_absolute_difference_in_changes_between_members_as_percent_of_their_mean_size": 4.5}, "PBEsol against r²SCAN": {"on_each_member's_sign": {"agree": 2, "disagree": 0}, "on_each_pair's_order": {"agree": 1, "disagree": 0}, "mean_difference": -0.82, "mean_absolute_difference_as_percent_of_the_mean_size": 5.5, "mean_absolute_difference_in_changes_between_members_as_percent_of_their_mean_size": 4.6}, "RPBE against r²SCAN": {"on_each_member's_sign": {"agree": 2, "disagree": 0}, "on_each_pair's_order": {"agree": 1, "disagree": 0}, "mean_difference": -3.21, "mean_absolute_difference_as_percent_of_the_mean_size": 21.4, "mean_absolute_difference_in_changes_between_members_as_percent_of_their_mean_size": 25.5}, "HSE06 against r²SCAN": {"on_each_member's_sign": {"agree": 2, "disagree": 0}, "on_each_pair's_order": {"agree": 1, "disagree": 0}, "mean_difference": -0.345, "mean_absolute_difference_as_percent_of_the_mean_size": 2.3, "mean_absolute_difference_in_changes_between_members_as_percent_of_their_mean_size": 1.5}}}]}